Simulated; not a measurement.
{"film": "amorphous InGaZnO₄ of low density (5.53 g/cm³)", "defect": "one added H", "series": "Added H atoms in amorphous InGaZnO₄ of low density (5.53 g/cm³), from site to site", "method": "Plane-wave PAW DFT in our DFT code, at the one k-point (¼, ¼, ¼) and at the film's own fixed lattice. r²SCAN found the structures, with the middle of a smooth cutoff at 330 eV in the searches and then at 540 eV. HSE06, DD-PBE0 and HISS are single points at those structures, at 510 eV. DD-PBE0 has 1/ε∞ = 0.292 of exact exchange, by the film's calculated ε∞, and HISS is a double range-separated hybrid. An even number of electrons was relaxed without spin, and then tested for a lower magnetic state in r²SCAN, but in the hybrids only at saddles with a narrow gap. \"HSE06, relaxed\" is no single point, but has each structure converged again in HSE06. At each charge DFT relaxed starting structures about the site, and for a full shell that stayed there a learned potential proposed more. The lowest form at the site was taken, which needn't be the lowest in the cell. Where hops were searched, it then settled, step by step, into any lower minimum that it reaches with its electrons kept, either over less than 0.2 eV or, if that minimum is no hop away, by a way no higher than its lowest hop. Values are for the settled form unless they say otherwise. H was searched throughout one sphere, of radius 3.5 Å about an O, so its forms lie at different places. At +1 it's a hydroxyl. At −1 it was searched as H⁻ on metal, and separately as a hydroxyl beside two electrons that metals trap within 4.2 Å of the H, and a level takes the lower of those in each method unless it says otherwise. That second search mostly began by drawing two metals together as the O between them made way. It had no learned potential, hops or settling, so how fast its form arises is unknown, and charge 0 wasn't started from it. A formation energy has the Fermi level at the conduction edge, counts O from ½O₂ and H from ½H₂ at rest, and has Kumagai and Oba's correction for a charge's images. A level (q/q′) is the Fermi level at which those charges tie. Levels are counted from the same method's conduction edge in the perfect cell, with its atoms at rest, so a negative one is in the gap and a positive one in the band. That edge is at Γ, from a 2×2×2 mesh. Electrons that spread over more than a quarter of the atoms are the band's, and give no value. Atoms' shares and charges, lengths and harmonic wavenumbers are r²SCAN's. A free energy adds the ideal gas and three modes for each atom that comes or goes, and no other change in the film's vibrations or edges. To see whether the glass itself had relaxed, each full shell's form was undone, with any missing O put back in the best of up to 25 holes. A form one hop away wasn't, and may include such a gain. It's the end of one of the lowest few hops, and others may end lower. In, Ga and Zn count as bonded to O within 2.65, 2.35 and 2.5 Å, and to H within 2.45, 2.2 and 2.25. A bond to O is broken or made if it passes that by 0.15 Å on both sides. Coordinates are in Å from the O, the vacant site, the H or the middle of two H.", "film's_making": "The film is modelled by 8 cubic, periodic and stoichiometric cells of 168 atoms, with no surface and no hydrogen of their own. A learned potential cooled each from a melt, at 10 K/ps from 1,900 to 700 K, in a swollen box that it then released, which left it less dense, with wider voids. r²SCAN relaxed the cells to zero pressure, though a cube keeps a shear stress of about 1 GPa, and aged them: it put a vacancy (neutral, and +2) or a proton at each O, or a hydride beside each metal atom, relaxed, undid that and relaxed again, and kept any form that was over 0.04 eV lower with no O–O or metal–metal bond. A wider search can still find lower ones. A sputtered or ALD film isn't made so, and its structure may differ.", "known_errors": "At 34 sites r²SCAN's search was repeated with twice the effort and another seed. Of their 60 forms, 49 kept their energy within 0.05 eV. Seven came out lower, by up to 0.4 eV (about 30% of r²SCAN's gap), and four higher, by up to 0.75. Forms in five compositions were relaxed again in cells eight times as large, in r²SCAN at the lower cutoff and with no new search. Some bare vacancies then gave their electrons to the band, and fell by 0.4 to 1.5 eV (30% of r²SCAN's gap or more), so the small cell can hold forms that a film wouldn't. They were all three neutral ones whose filled level lay within 0.3 eV of the conduction edge, three of 13 from there to 0.7, and seven of nine at +1 within 0.6, but none of 13 deeper forms. With electrons kept at the defect, 39 levels moved by 0.05 eV (root mean square; 4% of that gap), and 81 formation energies by 0.06, but 20 others, in which more than five atoms move over 0.5 Å, by 0.18 (15%). At the same structures, 16 r²SCAN levels differed in VASP by 0.04 eV, and 40 formation energies by 0.07 (root mean squares; 3 and 5% of the gap). From each method's conduction edge, 29 levels lay on average 0.57 eV higher in r²SCAN than in the RPA with G₀W₀'s edge, and 0.40 higher in HSE06 (19 and 14% of G₀W₀'s gap). DD-PBE0's and HISS's differed from the RPA's by 2 and 5% of it (root mean squares), though their gaps are 17% wider. Those tests were made before the hydroxyl was searched at −1. With about twice the starts its energy stayed within 0.05 eV at 17 of 24 sites, fell at six, by up to 0.3 eV (about 25% of r²SCAN's gap), and rose at one, by 0.4. A site then also starts from the whole cell's other minima, which lowered about one in eight, by a median of 0.3 eV and up to 1.2. Others may be missed by as much. In cells eight times as large, 20 forms with two electrons trapped beside one H were relaxed again too. Five of the nine whose filled level lay over r²SCAN's conduction edge or within 0.3 eV of it gave them to the band, but none of 11 deeper ones. With their electrons kept, their levels moved by 0.05 eV (root mean square; 3% of r²SCAN's gap). With the hydroxyl, 13 r²SCAN levels differed in VASP by 0.02 eV (2% of the gap), and 11 lay on average 0.57 eV over the RPA's, HSE06's 0.36 over, DD-PBE0's 0.04 under and HISS's 0.06 over (19, 12, 1 and 2% of G₀W₀'s gap). The correction for images puts its whole charge at the H, which by a model of two point charges lowers its level by about 0.02 eV.", "lab_check": "We found no measured thermodynamic level or formation energy of this defect in an amorphous film, so those and their trends with composition are unchecked. r²SCAN and HSE06 make H a shallow donor in crystalline ZnO, In₂O₃ and β-Ga₂O₃, as H or muonium is observed to be, while DD-PBE0 and HISS put its (+1/−1) level 0.3 eV under β-Ga₂O₃'s conduction edge. In dense amorphous InGaZnO₄ each method makes the lowest H⁺ stabler than the lowest H⁻ up to the conduction edge, in all eight cells, and in HSE06 no neutral atom was stable at any of 58 sites, as measured carriers and muons imply. A hydroxyl beside two trapped electrons, which was searched after that check, is stabler than the cell's lowest H⁺ at the edge in one of them in DD-PBE0 and HISS, and in none in r²SCAN or HSE06. With no bar set, H⁻'s filled level there (at the 50 or so sites where it stood out from the valence band) was on average 27% shallower in HSE06 than a measured state that grows with H but may be OH's, and 3 to 6% deeper in HISS and DD-PBE0. Five of hydrogen's harmonic wavenumbers in crystalline ZnO and In₂O₃ were 5.3% from measured ones in r²SCAN (root mean square, with the stretches' anharmonicity taken out), which just misses our bar of 5%. HSE06's gap of amorphous InGaZnO₄ is 21% under measured ones, and DD-PBE0's and HISS's are 8 to 9% over.", "cell": {"atoms": "In24 Ga24 Zn24 O96", "side_Å": 13.14, "film's_density_g/cm³": 5.53}, "site": "cell 7, site 136, an O that was chosen at random, apart from its cell's others", "cell's_gap_eV": {"r²SCAN": 1.52, "HSE06": 2.67, "DD-PBE0": 3.78, "HISS": 3.57, "HSE06, relaxed": 2.71}, "calculated_static_permittivity_in_the_correction": 11.0, "charges": [{"charge": "+1", "starting_structures": "51, of which 13 went to another place or bonding", "hydrogen_is": "a hydroxyl", "hydrogen": [{"nearest_O_Å": 0.981, "next_O_Å": 2.05, "between_those_O_Å": 2.96, "nearest_O's_metals": "Ga at 2.03 Å (5 O), In at 2.08 Å (4 O)", "Bader_charge_e": 0.61}], "from_the_chosen_site_Å": 3.2, "film's_change": {"furthest_move": "Zn by 0.68 Å", "move_over_0.5_Å": "2 Zn and 2 O", "bonds_broken": "1 Ga–O and 2 Zn–O", "bonds_made": "1 In–O and 1 Zn–O"}, "atoms_within_3.5_Å_xyz": "H 0.00 0.00 0.00; O -0.49 -0.74 -0.42; O 0.21 1.97 0.52; Ga -1.04 0.07 -2.20; In -1.69 -1.86 0.87; Ga -1.56 2.28 0.17; O -1.99 1.43 -1.41; Zn 0.83 1.47 2.32; O 0.54 -0.37 -2.98; O 2.15 0.14 2.22; O -2.58 1.30 1.39; O 2.66 1.15 -1.40; In 2.27 2.63 0.04; Zn 0.82 -2.17 -2.59", "H's_wavenumbers_cm⁻¹": [3466, 1086, 653], "formation_energy_eV": {"r²SCAN": -0.59, "HSE06": -0.36, "DD-PBE0": 0.09, "HISS": -0.07, "HSE06, relaxed": -0.31}, "of_which_the_images'_correction_in_r²SCAN_eV": 0.09, "a_lower_form_one_hop_away": {"hop": "the proton moves to another O", "barrier_in_r²SCAN_eV": 0.28, "formation_energy_eV": {"r²SCAN": -0.88, "HSE06": -0.64, "DD-PBE0": -0.18, "HISS": -0.33, "HSE06, relaxed": -0.59}}, "to_add_for_a_free_energy_eV": {"for its H, against 0.05 bar of H₂": {"100 °C": 0.44}}}, {"charge": "0", "searched_without": "any start from the hydroxyl beside trapped electrons, which with one electron may be a form too, and the lowest", "starting_structures": "2, of which 1 trapped their charge elsewhere in the film and 1 gave electrons to the conduction band", "no_form": "r²SCAN found none here, and the hybrids weren't tried."}, {"charge": "−1", "searched_as": "H⁻ on metal", "starting_structures": "45, of which 1 went to another place or bonding and 4 gave electrons to the conduction band", "hydrogen_is": "H on metal", "hydrogen": [{"nearest_O_Å": 2.744, "its_metals": "Zn at 1.65 Å (3 O), In at 1.85 Å (4 O)", "Bader_charge_e": -0.43}], "from_the_chosen_site_Å": 2.76, "film's_change": {"furthest_move": "Zn by 0.87 Å", "move_over_0.5_Å": "2 Zn and 2 O", "bonds_broken": "1 Ga–O and 2 Zn–O", "bonds_made": "1 In–O and 2 Zn–O"}, "atoms_within_3.5_Å_xyz": "H 0.00 0.00 0.00; Zn 0.99 1.33 0.00; In -0.89 -1.11 -1.19; O 0.20 2.17 1.66; O -1.42 -0.46 2.46; O 0.22 -0.52 -2.82; O -0.23 -2.87 -0.26; O 2.81 0.82 0.04; O -2.02 2.05 -0.70; O 2.13 -1.62 1.30; O -2.87 -0.73 -0.55; Ga -0.18 0.89 2.95; O 0.78 2.75 -1.35; Ga 1.47 -3.01 0.28; Zn -1.67 2.81 1.07", "H's_wavenumbers_cm⁻¹": [1721, 839, 536], "highest_filled_Kohn–Sham_level_with_over_8%_on_H,_where_near_or_over_the_valence_edge_eV": {"HSE06": -2.18, "DD-PBE0": -3.27, "HISS": -3.03, "HSE06, relaxed": -2.24}, "formation_energy_eV": {"r²SCAN": 0.29, "HSE06": 0.12, "DD-PBE0": -0.35, "HISS": -0.31, "HSE06, relaxed": 0.1}, "of_which_the_images'_correction_in_r²SCAN_eV": 0.13, "to_add_for_a_free_energy_eV": {"for its H, against 0.05 bar of H₂": {"100 °C": 0.31}}}, {"charge": "−1", "searched_as": "a hydroxyl beside two trapped electrons", "starting_structures": "94, of which 32 gave electrons to the conduction band, 22 went to another place or bonding and 2 trapped their charge elsewhere in the film", "hydrogen_is": "a hydroxyl", "hydrogen": [{"nearest_O_Å": 0.978, "next_O_Å": 1.75, "between_those_O_Å": 2.63, "nearest_O's_metals": "In at 2.12 Å (6 O), In at 2.23 Å (5 O), In at 2.58 Å (5 O)", "Bader_charge_e": 0.61}], "trapped_electrons": {"of_the_highest_filled_level": "In with 4 O has 24% (and gains 0.78 e), In with 5 O has 11% (and gains 0.25 e)", "closest_of_those_metals": "In–In at 2.97 Å, against 3.69 in the perfect film"}, "from_the_chosen_site_Å": 2.74, "film's_change": {"furthest_move": "O by 2.15 Å", "move_over_0.5_Å": "2 O and 1 In", "bonds_broken": "2 In–O and 1 Zn–O", "bonds_made": "1 In–O and 1 Zn–O"}, "atoms_within_3.5_Å_xyz": "H 0.00 0.00 0.00; O -0.42 -0.79 0.40; O 1.41 1.00 -0.21; Ga 2.16 -0.50 -0.94; In -1.49 -0.04 2.08; O -0.76 1.87 -1.59; O 0.97 -1.38 -2.03; In -0.76 -2.28 -1.22; Ga 1.52 1.75 1.46; O 0.46 0.77 2.62; Ga 1.02 2.24 -1.62; In 1.21 -2.18 1.84; O 2.63 -1.59 0.53; In -2.15 0.04 -2.43", "H's_wavenumbers_cm⁻¹": [3438, 1134, 682], "trapped_electrons'_Kohn–Sham_level_eV": {"r²SCAN": -0.31, "HSE06": -0.9, "DD-PBE0": -1.85, "HISS": -1.37, "HSE06, relaxed": -0.96}, "formation_energy_eV": {"r²SCAN": 0.19, "HSE06": 0.02, "DD-PBE0": -0.4, "HISS": -0.17, "HSE06, relaxed": -0.02}, "of_which_the_images'_correction_in_r²SCAN_eV": 0.13, "to_add_for_a_free_energy_eV": {"for its H, against 0.05 bar of H₂": {"100 °C": 0.44}}, "relaxed_at_+1,_in_r²SCAN_at_the_lower_cutoff": {"over_the_form_given_at_+1_eV": -0.03, "film's_furthest_atom_from_its_first_place_Å": 0.22}}], "level_(+1/−1)_from_the_conduction_edge_eV": {"r²SCAN": 0.39, "HSE06": 0.19, "DD-PBE0": -0.25, "HISS": -0.12, "HSE06, relaxed": 0.15}, "that_level_with_each_form_at_−1_eV": {"searched as H⁻ on metal": {"r²SCAN": 0.44, "HSE06": 0.24, "DD-PBE0": -0.22, "HISS": -0.12, "HSE06, relaxed": 0.21}, "searched as a hydroxyl beside two trapped electrons": {"r²SCAN": 0.39, "HSE06": 0.19, "DD-PBE0": -0.25, "HISS": -0.05, "HSE06, relaxed": 0.15}}, "that_level_with_the_lower_forms_one_hop_away_eV": {"r²SCAN": 0.54, "HSE06": 0.33, "DD-PBE0": -0.11, "HISS": 0.01, "HSE06, relaxed": 0.29}, "stable_charge_at_the_conduction_edge,_before_any_hop": {"r²SCAN": "+1", "HSE06": "+1", "DD-PBE0": "−1", "HISS": "−1", "HSE06, relaxed": "+1"}, "those_methods_agree_on_it": false, "notes": ["In HISS, the other charge is the stable one after that hop."], "note_on_the_runs": "A run of rough relaxations has up to four, with the time of all and the steps of the longest.", "run_times": ["rough r²SCAN relaxations of a search, in our DFT code, 30 runs (168 to 169 atoms): 54 to 609 s each on 8 vCPUs (AMD EPYC).", "relaxations with a learned potential, and not DFT, 2 runs (169 atoms): 4 to 11 s each on one shared H100.", "r²SCAN relaxation and single point, in our DFT code, 6 runs (168 to 169 atoms): 217 to 556 s each on 8 vCPUs (AMD EPYC, Intel Xeon).", "single points in HSE06, DD-PBE0, HISS, with the search for lower states, in our DFT code, 2 runs (169 atoms): 52 to 58 s each on one H100.", "HSE06 relaxation and single point, in our DFT code, 3 runs (168 to 169 atoms): 22 to 27 s each on one H200.", "r²SCAN force constants by finite differences, in our DFT code, 3 runs (169 atoms): 250 to 573 s each on 8 vCPUs (AMD EPYC).", "single points in HSE06, DD-PBE0, HISS, with the search for lower states, in our DFT code, 2 runs (168 to 169 atoms): 45 to 51 s each on one H200.", "the molecule H₂ in each method, in our DFT code (2 atoms): 53 s on one H200.", "rough r²SCAN relaxations of a search, in our DFT code, 27 runs (168 to 169 atoms): 170 to 2,391 s each on 4 vCPUs (AMD EPYC, Intel Xeon).", "HSE06 relaxation and single point, in our DFT code (169 atoms): 26 s on one H100.", "single points in r²SCAN, HSE06, DD-PBE0, HISS, with the search for lower states, in our DFT code (168 atoms): 142 s on one H200.", "single points in HSE06, with the search for lower states, in our DFT code (168 atoms): 36 s on one H200."]}